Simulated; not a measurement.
{"formula": "RuAsP", "space_group": "Pmn2_1", "property": "point defect", "of": {"defect": "S on P's site"}, "method": {"name": "r²SCAN supercell at one k-point, searched from several starting structures in PBEsol, corrected for its size, and set against HSE06's band edges", "program": "VASP 6.6.1, with our DFT code for the band edges and the permittivity, and pydefect 0.10.1 for the correction"}, "notes": ["Charges from +1 to −1 were calculated, in a supercell of 48 atoms whose images lie 10.0 Å apart. There, at one mean-value k-point, away from Γ, VASP relaxed eleven defect structures with PBEsol, and then, with r²SCAN, the best at each charge that the defect held. A relaxation stops, often at its first step in the second functional, once it is predicted to gain under 4 meV more in the first or 8 meV in the second, and that gain is counted. One that runs out of steps may have up to 50 meV left. The size correction (after Kumagai and Oba) uses a static permittivity of 28 to 34 by axis.", "Only the nearest neighbours are listed, so longer bonds may be left out."], "caution": "Some of these results are doubtful; see the notes after them.", "structure": {"cell": {"a": 2.946, "b": 6.063, "c": 5.273}, "sites": [["Ru", "2a", 0, 0.236, 0], ["As", "2a", 0, 0.6229, 0.1542], ["P", "2a", 0, 0.8838, 0.8204]], "relaxed_in": "r²SCAN", "starting_structure": "a calculated one from the Open Quantum Materials Database"}, "values": {"host_band_gap_eV": 1.0, "stable_charges": [1, 0], "further_charges_may_be_stable": true, "transition_levels": [{"charges": "+1/0", "above_valence_band_eV": null, "below_conduction_band_eV": null}], "formation_energy_with_fermi_level_at_valence_band_top_eV": {"+1": -0.33, "0": null}, "formation_energy_with_fermi_level_in_mid_gap_eV": 0.17, "growth_for_these_energies": {"favours_the_defect": "most", "chemical_potentials_from_elements_at_0_K_eV": {"S": -0.62, "P": -0.36}, "in_equilibrium_with": ["the phases into which the crystal would decompose, in its place", "solid RuP₂ from the Materials Project", "solid RuPS from our own calculations"]}}, "ground_state": {"method": "r²SCAN", "program": "our DFT code", "energy_above_hull_meV_per_atom": 6, "magnetic_order": "none"}, "notes_on_the_results": {"notes": ["Aligned by the mean electrostatic potential, HSE06's valence-band top lies 0.41 eV below r²SCAN's, and its conduction-band bottom 0.10 eV above r²SCAN's, whose gap is 0.49 eV with the supercell's settings. Unless it is said below, a deep level stays put while those edges move, so its depth changes by that edge's shift.", "The level (+1/0) isn't settled: at a charge of 0, not every starting structure settled in the search for a distortion that traps its electron. It isn't known whether the defect can turn negative.", "At a charge of +1, it has 3 Ru at 2.33 to 2.37 Å and 1 As at 2.40 Å, where P had 3 Ru at 2.35 Å and 1 As at 2.37 Å.", "These energies put the crystal 6 meV per atom above its competing phases of other formulas, which is within the functional's error, so it is taken as level with them, which narrows the chemical potentials' range or fixes them.", "At a charge of −1 the extra electrons spread widely from each of the search's usual starting structures that settled in PBEsol, whose conduction band lies too low. A DX centre isn't ruled out.", "These further numbers aren't settled. A state at a charge of 0 isn't counted, since a carrier might trap itself more deeply. If it is counted, then by r²SCAN's own states, at +1, 0 and −1, (+1/0) lies 0.28 eV inside the conduction band. A carrier in a wide orbital is counted from its band edge there, and moves with it from r²SCAN to HSE06. The energy of so spread an electron depends on the cell. At its one k-point, the perfect crystal's lowest empty level lies 0.63 eV above the conduction-band bottom.", "These numbers aren't settled, and are only for information. With the Fermi level at the valence-band top, the formation energy came out at 0.66 eV or less at a charge of 0. A bound isn't a run's energy, but that of the next charge with a weakly bound carrier added.", "With the Fermi level at the valence-band top, the formation energy is 2.27 eV at a charge of −1. By these runs that charge is never stable, and in a larger cell the defect may not keep it.", "With the Fermi level less than 0.33 eV above the valence-band top its energy is below zero, so it would form until it had pushed the Fermi level back.", "The remaining notes are on the crystal's structure and ground state.", "In r²SCAN, a gap as narrow as this crystal's is often half the real one, or less."], "on_the_method": {"known_error": "Twenty donors' levels were 0.15 eV from measured ones on average, but the seven deeper than 0.1 eV were 0.4 off and the worst 1.4; formation energies were 0.5 eV off for Schottky and Frenkel pairs, nearly all in halides, and a like calculation of neutral oxygen vacancies was 0.8 eV off."}}, "run_times": {"this_property": ["Our DFT code, r²SCAN single point (6 atoms, 108 k-points): 7 s on 4 vCPUs (Intel Xeon).", "Our DFT code, HSE06 single point with band energies (6 atoms, 225 k-points, bands at 7 k-points): 1.9 min on 16 vCPUs (Intel Xeon).", "Our DFT code, r²SCAN single point with band energies (6 atoms, 250 k-points, bands at 4 k-points): 13 s on 4 vCPUs (Intel Xeon).", "Our DFT code, r²SCAN DFPT Γ-point phonons, permittivity and Born charges with their ground state (6 atoms, 240 k-points, further k-points of its own for the field's response): 24 s on 16 vCPUs (AMD EPYC).", "pydefect, finite-size charge corrections, 10 runs: 2 to 3 s each on 4 vCPUs (AMD EPYC), summing to 25 s.", "Its runs, timed or not, include those on the perfect crystal, and any on an element, but not those behind its hull of competing phases."]}}